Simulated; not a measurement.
{"formula": "Li2NpPuF8", "space_group": "I-4", "property": "Bader charges", "method": {"name": "r²SCAN+U (U = 1 eV on Np and 1 eV on Pu), with Bader's analysis of the density", "program": "our DFT code", "known_error": "In our tests on over 100 crystals, our DFT code's and VASP's mean charges of an element differed by 0.01 e in the median, and by about 0.3 e at most, in perchlorates, where our DFT code's match a calculation with all the electrons."}, "notes": ["A Bader charge is not an oxidation state: in a salt it's usually smaller, and in an alloy it also counts how the atoms share the space.", "Our own script averages the atoms' charges, and gives any maximum of the density on a bond between two like atoms of a non-metal or metalloid to those atoms.", "The values leave out spin–orbit coupling.", "The remaining notes are on the crystal's structure and ground state.", "The ground state's moments on neptunium and plutonium are the spins alone, without the orbital moments that spin–orbit coupling brings. The real moments on neptunium and plutonium, and their order, may be quite different, or they may vanish.", "With spin–orbit coupling a gap in r²SCAN+U is usually too narrow, so it needn't be nearer the real one than the gap without.", "r²SCAN+U can choose the wrong magnetic order, or give one to a crystal that really has none."], "caution": "The crystal's structure or ground state is in some doubt; see the notes after the results.", "structure": {"cell": {"a": 5.283, "c": 11.477}, "sites": [["Li", "2a", 0, 0, 0], ["Li", "2c", 0, 0.5, 0.25], ["Np", "2b", 0, 0, 0.5], ["Pu", "2d", 0, 0.5, 0.75], ["F", "8g", 0.158, 0.2297, 0.3315], ["F", "8g", 0.1555, 0.7304, 0.9173]], "relaxed_in": "r²SCAN+U (U = 1 eV on Np and 1 eV on Pu)", "starting_structure": "a calculated one from the Alexandria database"}, "values": {"mean_charges_e": {"Li": 0.92, "Np": 2.38, "Pu": 2.35, "F": -0.82}, "mean_basin_volumes_Å3": {"Li": 3.1, "Np": 17.9, "Pu": 17.3, "F": 14.8}}, "ground_state": {"method": "r²SCAN+U", "program": "our DFT code", "energy_above_hull_meV_per_atom": 51, "magnetic_order": "ferrimagnetic"}, "notes_on_the_results": {"notes": ["The remaining notes are on the crystal's structure and ground state.", "An order of the f orbitals strains the crystal by up to 0.4% and shifts atoms by up to 0.03 Å, which is averaged out in the structure that is given."]}, "run_times": {"this_property": ["Our DFT code, r²SCAN+U single point with Bader charges (12 atoms, 288 k-points, spin-polarised): 3.6 min on 16 vCPUs (Intel Xeon)."]}}